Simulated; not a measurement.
{"formula": "GaNbO4", "space_group": "C2/m", "property": "Pockels effect", "method": {"name": "the symmetry of the structure as r²SCAN relaxed it, within 0.03 Å", "program": "dft", "known_error": "It is exact for that structure, but the relaxation can lose a weak distortion, and can't find one that the starting structure's symmetry forbids."}, "notes": ["The remaining notes are on the crystal's structure and ground state.", "In a wide-gap oxide of Ti, V, Nb, Ta, Mo or W, the gap in r²SCAN is typically 0 to 15% below the measured edge of absorption, by our tests."], "structure": {"cell": {"a": 12.491, "b": 3.795, "c": 6.622, "beta": 107.9}, "sites": [["Ga", "4i", 0.1976, 0, 0.316], ["Nb", "4i", 0.1035, 0, 0.7323], ["O", "4i", 0.0543, 0, 0.3649], ["O", "4i", 0.1379, 0, 0.0162], ["O", "4i", 0.259, 0, 0.6454], ["O", "4i", 0.3621, 0, 0.2979]], "relaxed_in": "r²SCAN", "starting_structure": "a measured one from the Crystallography Open Database"}, "values": {"largest_r_pm_per_V": 0.0, "largest_n3r_pm_per_V": 0.0, "largest_n3r_over_the_permittivity_along_the_field_pm_per_V": 0.0}, "ground_state": {"method": "r²SCAN", "program": "dft", "energy_above_hull_meV_per_atom": 0, "magnetic_order": "none"}, "notes_on_the_results": {"notes": ["It is zero, since the crystal has an inversion centre.", "The remaining notes are on the crystal's structure and ground state.", "The crystal's relaxation began in space group C2 with 12 atoms in the primitive cell, and ended within 0.03 Å of the higher symmetry of space group C2/m."]}}